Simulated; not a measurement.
{"material": "amorphous SiO₂/largely crystalline HfO₂ with an oxide layer of 50% P and 50% W", "family": "dipole layers between amorphous silica and largely crystalline hafnia", "design": {"dopant": "W", "codopant": "P", "share": 50}, "added_cations_1e14_per_cm2": {"P": 3.63, "W": 3.63}, "method": "Learned potentials made this structure. NEP89 quenched the two films, and PET-MAD relaxed them, and then, with every mass set to 25 u, melted the middle of the stack at 5000 K, held it at 3200 K for 4.5 ps, cooled it to 1400 K in 9 ps and then to 100 K, and relaxed it. r²SCAN at 500 eV (PAW, Γ point, dipole correction) then relaxed it for up to 12 steps, towards 0.12 eV/Å. Atoms tagged 0 stayed where the potentials put them, and those tagged 2 moved as one body. The undoped stacks' and crystalline oxides' values were calculated beforehand in the DFT code, with the same PAW files. A threshold shift is the vacuum step of a blank, which is the same stack with a layer of HfO₂, less this stack's. In trials with P alone, no chain of bonds joined the silica to the hafnia in 3 of 16 cells. The shift of such a cell is that of two separate faces with the oxide between them, and not of a bonded gate stack.", "check_against_measurements": "This method missed its check: for six elements, differences between mean shifts were 0.32 V off, where 0.25 was allowed and predicting no change gives 0.44. That supports a large change's direction, and not its size. The other quantities are unchecked. No measured shift was compared for P. No measured shift was compared for W.", "limits": "There is no silicon channel, gate metal or fixed charge, and the layer was put at the interface by hand. The potentials have no explicit long-range electrostatics. PET-MAD's energies favour large dipoles more than r²SCAN's do, so it probably exaggerates differences between layers. The slab's free faces can set its gap. The melt's height is fixed by an assumed volume for each oxide, which the added thickness mostly repeats.", "note": "This is one small glass. Its step scatters from glass to glass by 0.6 to 1.2 V, depending on the layer, so only the mean of many is a prediction. A state's shares are as the DFT code divides it among the atoms, and another division would give other shares.", "zero_of_the_shifts": "The blank only adds HfO₂ to HfO₂, which should shift nothing, yet its vacuum step lies 0.26 ± 0.05 V from that of the stack with no layer, for an unknown cause. So the zero of these shifts is unsure by about that much, and those from the blank were mostly more negative than the measured ones.", "threshold_shift_of_all_cells_V": {"mean": -0.335, "standard_error": 0.097, "cells": 124, "mean_from_the_stack_with_no_layer": -0.058}, "r2SCAN": {"vacuum_step_hafnia_less_silica_eV": -2.236, "slab_gap_eV": 3.142, "highest_filled_state_shares": {"O": 0.95, "Si": 0.04, "Hf": 0.01, "P": 0.0, "W": 0.0}, "lowest_empty_state_shares": {"O": 0.4, "Si": 0.01, "Hf": 0.02, "P": 0.0, "W": 0.57}, "threshold_shift_V": 0.677, "largest_force_left_eV_per_angstrom": 0.074, "dopants": {"P": {"effective_coordination_number": 3.95, "oxygen_bond_angstrom": 1.539, "share_of_its_oxygens_on_Si": 0.06, "share_of_its_oxygens_on_Hf": 0.88}, "W": {"effective_coordination_number": 4.29, "oxygen_bond_angstrom": 1.818, "share_of_its_oxygens_on_Si": 0.12, "share_of_its_oxygens_on_Hf": 0.44}}, "Si_O_Si_bridges": 45, "oxygens_on_one_Si": 6, "O_O_bonds": 0}, "structure_from_the_learned_potentials": {"cell_angstrom": [10.5, 10.5, 31.0], "elements": "O O Si O O O O Si Si O O Si O O O Si O O Si Si Si O O Si O O O Si O O Si Si O O O O O Si Si O O O Si Si O O Si O O Si O O O O O O O O O Si O Si Si O O O O Si Si O O Si O Hf O Hf O Hf Hf O O Hf Hf O O O O Hf O O O O O O O Hf O Hf O Hf O Hf O O Hf O O Hf O O O Hf O Hf O O O O O Hf O O O Hf O O O O Hf Hf O Hf Hf Hf O O O Hf O O O O O Hf O O P O P O O O W P O O O O W O O O O O W O W O O O O O O P", "tags": "011101000101001110010010000011001100010010101110111010100001101011110111112211121121222211222112111112122111222222221111121112121221121222211222111111111111111111111111111111", "positions_angstrom": [[2.293, 9.936, 7.381], [7.785, 0.478, 10.273], [4.956, 7.236, 11.972], [2.499, 6.046, 10.525], [10.026, 10.475, 7.586], [9.01, 7.219, 13.117], [7.614, 9.796, 6.277], [3.198, 8.731, 6.786], [0.568, 2.601, 8.854], [3.629, 2.177, 13.247], [9.346, 1.275, 5.489], [4.114, 10.083, 11.648], [1.461, 1.271, 8.862], [9.196, 4.045, 5.62], [5.891, 3.136, 12.308], [6.579, 5.829, 9.939], [4.522, 8.588, 11.205], [6.15, 9.936, 8.433], [1.002, 10.329, 8.28], [7.311, 3.688, 11.738], [3.392, 6.002, 7.663], [3.493, 7.612, 7.939], [7.77, 4.974, 12.613], [0.441, 7.893, 5.986], [5.853, 1.203, 6.471], [0.282, 7.858, 7.628], [1.754, 5.787, 7.729], [6.083, 5.442, 6.928], [7.704, 6.762, 10.68], [5.079, 0.495, 10.718], [0.398, 6.431, 8.438], [9.341, 2.633, 6.41], [7.05, 4.281, 10.219], [3.586, 3.698, 11.12], [2.081, 8.043, 5.714], [0.166, 2.857, 7.312], [4.703, 9.292, 6.305], [2.862, 4.543, 9.96], [6.062, 10.117, 6.816], [10.09, 9.16, 5.405], [4.151, 4.614, 13.643], [6.029, 2.026, 8.932], [3.482, 5.97, 14.212], [9.2, 10.286, 6.181], [0.921, 9.4, 9.592], [1.477, 3.778, 9.523], [1.032, 9.757, 11.157], [9.614, 5.577, 7.842], [10.245, 0.289, 11.47], [4.327, 3.462, 12.535], [9.763, 2.277, 9.747], [6.267, 6.156, 8.371], [3.714, 7.008, 12.986], [4.55, 5.86, 6.461], [2.507, 10.398, 11.514], [10.116, 6.56, 5.474], [7.469, 5.895, 6.155], [5.995, 3.833, 6.932], [8.076, 2.392, 7.389], [6.278, 0.57, 9.626], [5.21, 6.102, 10.817], [9.087, 5.544, 6.266], [9.067, 1.326, 10.86], [3.85, 4.76, 8.632], [1.098, 8.236, 11.818], [0.693, 5.694, 12.355], [6.347, 7.285, 12.817], [1.154, 6.691, 11.212], [6.465, 2.39, 7.414], [8.378, 2.449, 11.847], [0.122, 6.642, 9.971], [7.77, 6.606, 12.338], [2.908, 1.675, 21.083], [8.161, 0.235, 21.116], [4.601, 0.507, 23.586], [8.093, 1.769, 25.165], [1.521, 7.152, 20.171], [1.011, 5.725, 21.409], [4.469, 0.539, 21.436], [6.339, 2.92, 25.593], [0.95, 4.028, 20.297], [6.128, 8.382, 20.28], [9.839, 4.354, 24.062], [4.395, 9.612, 19.949], [4.6, 5.757, 23.58], [9.846, 0.478, 25.539], [1.09, 0.512, 23.581], [4.595, 7.016, 25.162], [9.553, 4.354, 21.719], [7.243, 6.707, 19.563], [9.849, 8.17, 25.592], [8.096, 8.485, 23.778], [4.598, 8.484, 23.773], [6.3, 9.906, 21.846], [6.023, 7.129, 17.279], [4.594, 1.769, 25.165], [6.376, 4.61, 22.053], [4.682, 5.63, 21.48], [9.403, 0.318, 19.49], [6.921, 5.403, 17.986], [6.306, 7.133, 21.855], [1.091, 1.77, 25.163], [1.349, 9.646, 20.044], [1.09, 3.236, 23.772], [1.092, 7.02, 25.158], [3.478, 7.218, 17.642], [9.331, 2.996, 19.47], [7.828, 5.862, 21.344], [6.35, 0.479, 25.536], [4.593, 3.231, 23.77], [2.842, 5.727, 25.524], [9.846, 9.606, 24.065], [8.089, 5.762, 23.581], [2.842, 4.35, 24.059], [8.091, 3.235, 23.774], [1.085, 5.76, 23.578], [2.269, 9.544, 17.712], [10.324, 2.008, 21.499], [8.134, 8.85, 20.484], [10.144, 8.532, 20.166], [2.916, 9.812, 22.061], [2.843, 8.167, 25.59], [4.396, 7.108, 20.155], [9.745, 1.575, 17.925], [9.727, 6.843, 21.287], [6.344, 5.727, 25.538], [5.472, 1.388, 15.584], [6.343, 8.169, 25.595], [2.919, 8.36, 19.263], [6.349, 9.602, 24.067], [8.101, 0.511, 23.583], [1.348, 0.528, 21.471], [0.099, 6.39, 14.09], [6.342, 4.354, 24.064], [9.577, 5.105, 15.177], [9.841, 2.921, 25.592], [2.843, 0.478, 25.532], [8.095, 7.017, 25.166], [2.842, 2.918, 25.59], [2.83, 5.036, 21.962], [9.927, 9.858, 21.9], [1.095, 8.486, 23.768], [9.84, 5.728, 25.534], [2.846, 9.602, 24.065], [10.133, 8.197, 18.18], [10.489, 0.194, 16.524], [10.162, 3.292, 20.687], [5.988, 2.608, 18.498], [4.64, 6.493, 16.974], [8.376, 8.844, 16.082], [4.116, 1.046, 17.96], [1.328, 1.647, 18.168], [10.008, 8.935, 16.517], [5.964, 3.191, 19.912], [5.769, 9.708, 17.008], [2.762, 1.958, 15.723], [3.193, 10.152, 15.51], [4.434, 6.503, 15.445], [4.072, 0.972, 14.613], [0.407, 8.074, 15.24], [7.148, 4.242, 19.795], [8.989, 5.54, 17.611], [4.892, 5.064, 17.49], [1.98, 5.911, 14.697], [2.57, 0.763, 17.182], [7.898, 1.108, 17.123], [6.228, 0.71, 17.672], [6.138, 2.047, 20.959], [4.7, 4.008, 20.192], [4.55, 10.297, 13.219], [6.701, 0.091, 19.317], [7.472, 4.232, 16.342], [9.782, 3.243, 16.769], [8.989, 4.506, 16.45]]}, "structure_after_r2SCAN": {"cell_angstrom": [10.5, 10.5, 31.0], "elements": "O O Si O O O O Si Si O O Si O O O Si O O Si Si Si O O Si O O O Si O O Si Si O O O O O Si Si O O O Si Si O O Si O O Si O O O O O O O O O Si O Si Si O O O O Si Si O O Si O Hf O Hf O Hf Hf O O Hf Hf O O O O Hf O O O O O O O Hf O Hf O Hf O Hf O O Hf O O Hf O O O Hf O Hf O O O O O Hf O O O Hf O O O O Hf Hf O Hf Hf Hf O O O Hf O O O O O Hf O O P O P O O O W P O O O O W O O O O O W O W O O O O O O P", "tags": "011101000101001110010010000011001100010010101110111010100001101011110111112211121121222211222112111112122111222222221111121112121221121222211222111111111111111111111111111111", "positions_angstrom": [[2.293, 9.936, 7.381], [7.766, 0.47, 10.267], [4.964, 7.211, 11.993], [2.507, 6.06, 10.514], [10.026, 10.475, 7.586], [9.028, 7.04, 13.156], [7.614, 9.796, 6.277], [3.198, 8.731, 6.786], [0.568, 2.601, 8.854], [3.491, 2.214, 13.283], [9.346, 1.275, 5.489], [4.072, 10.05, 11.616], [1.461, 1.271, 8.862], [9.196, 4.045, 5.62], [5.84, 3.015, 12.271], [6.572, 5.8, 9.939], [4.501, 8.553, 11.229], [6.15, 9.936, 8.433], [1.002, 10.329, 8.28], [7.251, 3.622, 11.721], [3.392, 6.002, 7.663], [3.493, 7.612, 7.939], [7.664, 4.901, 12.63], [0.441, 7.893, 5.986], [5.853, 1.203, 6.471], [0.282, 7.858, 7.628], [1.754, 5.787, 7.729], [6.083, 5.442, 6.928], [7.717, 6.697, 10.697], [5.052, 0.46, 10.705], [0.398, 6.431, 8.438], [9.341, 2.633, 6.41], [7.008, 4.241, 10.212], [3.555, 3.712, 11.143], [2.081, 8.043, 5.714], [0.166, 2.857, 7.312], [4.703, 9.292, 6.305], [2.853, 4.548, 9.957], [6.062, 10.117, 6.816], [10.09, 9.16, 5.405], [4.255, 4.584, 13.661], [6.029, 2.026, 8.932], [3.496, 5.9, 14.218], [9.2, 10.286, 6.181], [0.91, 9.386, 9.578], [1.472, 3.78, 9.524], [0.998, 9.725, 11.141], [9.614, 5.577, 7.842], [10.216, 0.257, 11.465], [4.306, 3.432, 12.539], [9.766, 2.263, 9.752], [6.267, 6.156, 8.371], [3.739, 6.97, 13.03], [4.55, 5.86, 6.461], [2.472, 10.373, 11.482], [10.116, 6.56, 5.474], [7.469, 5.895, 6.155], [5.995, 3.833, 6.932], [8.076, 2.392, 7.389], [6.262, 0.567, 9.62], [5.215, 6.084, 10.834], [9.087, 5.544, 6.266], [9.052, 1.308, 10.848], [3.85, 4.76, 8.632], [1.078, 8.208, 11.809], [0.7, 5.597, 12.286], [6.365, 7.279, 12.822], [1.147, 6.671, 11.202], [6.465, 2.39, 7.414], [8.358, 2.423, 11.841], [0.112, 6.632, 9.969], [7.753, 6.529, 12.351], [2.586, 1.209, 20.971], [7.714, -0.15, 21.013], [4.256, 0.087, 23.477], [7.748, 1.348, 25.056], [1.137, 6.77, 20.165], [0.682, 5.295, 21.325], [4.098, 0.001, 21.304], [5.994, 2.5, 25.485], [0.634, 3.667, 20.123], [5.807, 7.883, 19.956], [9.494, 3.934, 23.954], [4.001, 9.113, 19.804], [4.255, 5.336, 23.472], [9.501, 0.058, 25.43], [0.745, 0.092, 23.473], [4.25, 6.596, 25.053], [9.246, 3.928, 21.583], [7.226, 6.323, 19.43], [9.504, 7.749, 25.483], [7.751, 8.064, 23.67], [4.253, 8.063, 23.665], [5.904, 9.475, 21.722], [5.53, 6.977, 17.729], [4.249, 1.348, 25.056], [6.071, 4.159, 21.94], [4.347, 5.132, 21.34], [8.899, 0.023, 19.4], [6.739, 5.128, 17.882], [5.962, 6.66, 21.603], [0.746, 1.349, 25.055], [0.939, 9.258, 19.921], [0.745, 2.816, 23.664], [0.747, 6.599, 25.05], [2.986, 6.677, 17.614], [9.017, 2.658, 19.298], [7.519, 5.444, 21.264], [6.005, 0.058, 25.428], [4.248, 2.81, 23.661], [2.498, 5.307, 25.415], [9.501, 9.186, 23.957], [7.744, 5.342, 23.473], [2.497, 3.929, 23.951], [7.746, 2.815, 23.666], [0.74, 5.34, 23.47], [1.972, 9.133, 17.571], [10.066, 1.635, 21.308], [7.757, 8.456, 20.43], [9.753, 8.094, 20.191], [2.559, 9.345, 21.939], [2.498, 7.746, 25.481], [3.994, 6.62, 20.065], [9.343, 1.147, 17.788], [9.397, 6.436, 21.345], [5.999, 5.307, 25.429], [5.165, 1.244, 15.597], [5.998, 7.748, 25.487], [2.496, 7.932, 19.178], [6.004, 9.182, 23.959], [7.756, 0.091, 23.475], [0.993, 0.119, 21.358], [0.05, 6.038, 14.07], [5.997, 3.933, 23.956], [9.499, 4.693, 15.077], [9.496, 2.5, 25.483], [2.498, 0.057, 25.424], [7.75, 6.596, 25.057], [2.497, 2.498, 25.481], [2.492, 4.572, 21.859], [9.57, 9.494, 21.802], [0.75, 8.066, 23.659], [9.495, 5.308, 25.425], [2.501, 9.182, 23.956], [9.791, 7.77, 18.21], [9.988, -0.316, 16.449], [9.861, 2.91, 20.507], [5.739, 2.142, 18.343], [4.316, 6.222, 17.061], [8.014, 8.099, 16.071], [3.77, 0.626, 17.912], [0.931, 1.177, 17.998], [9.626, 8.414, 16.522], [5.733, 2.725, 19.743], [5.377, 9.346, 16.601], [2.473, 1.767, 15.742], [2.828, 9.99, 15.326], [4.359, 6.446, 15.534], [3.778, 0.913, 14.58], [0.21, 7.606, 15.365], [6.801, 3.901, 19.599], [8.819, 5.102, 17.506], [4.732, 4.775, 17.359], [1.981, 5.713, 14.636], [2.253, 0.364, 17.058], [7.528, 0.601, 16.982], [5.843, 0.232, 17.467], [6.084, 1.592, 20.764], [4.429, 3.43, 20.115], [4.416, 10.3, 13.208], [6.24, -0.537, 19.083], [7.207, 4.102, 16.102], [9.318, 2.768, 16.578], [8.74, 4.145, 16.282]]}, "run_times": ["melt and quench of 2 cells with the learned potential PET-MAD, 64 runs (174 atoms): 2,220 to 6,675 s each on 4 vCPUs (AMD EPYC, Intel Xeon).", "r²SCAN relaxation, 128 runs (174 atoms): 137 to 687 s each on 16 vCPUs (AMD EPYC, Intel Xeon).", "HSE06 single point, 4 runs (174 atoms): 412 to 804 s each on 16 vCPUs (AMD EPYC, Intel Xeon)."]}